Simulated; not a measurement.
{"material": "anatase TiO₂ with 2 Mg for Ti and 2 O vacancies in 8 formula units, in the lowest arrangement found, stress-free", "wanted": "its permittivity, soft modes and gap, as a capacitor's dielectric", "series": ["anatase TiO₂ with n times 1 Mg for Ti and 1 O vacancy, in the lowest arrangement found, stress-free: the share changes", "anatase TiO₂ with 2 M for Ti and 2 O vacancies in 8 formula units, in the lowest arrangement found, stress-free: M changes"], "method": "Plane-wave PAW DFT in VASP 6.6.1 (a patched build, r10), at 0 K and without spin, in a neutral periodic cell, Ti₆Mg₂O₁₄. It has a cutoff of 600 eV, mostly the GW potentials, a correction for Pulay stress, and 8 k-points, moved a quarter of a step off Γ. The learned potential PET-MAD relaxed all 90 distinct arrangements of the added and missing atoms. It then searched for distortions from 222 shaken starts, and PBEsol relaxed its lowest minimum. The arrangements had two searches, of which the second and longer favoured symmetric ones, and replaced the first only if PBEsol put it 3 meV per formula unit lower. Each functional relaxed the atoms and the lattice itself, and went on downhill wherever a vibration at Γ was unstable, alone or with a strain, whose stiffness was taken from the learned potential. So only distortions with this cell's period were tried. Force constants are by central differences: along all 63 directions in PBEsol, and along the soft and polar ones (14 in r²SCAN+rVV10 and 17 in the LDA) in the others, with PBEsol's between the rest. Optical permittivities and Born charges are by perturbation theory, which VASP doesn't have for meta-GGAs. So each permittivity that is labelled r²SCAN+rVV10 has that functional's structure and forces, but PBEsol's optical part and Born charges on that structure. For fields of 1 MV/cm, the atoms are relaxed at fixed strain under the field's forces on their zero-field Born charges, with the symmetry that the field leaves. Gaps are on a finer mesh through Γ. A hybrid's is for the r²SCAN+rVV10 structure, as PBEsol's gap there plus the hybrid's change from it on a coarse mesh. The dielectric-dependent hybrid is PBE0 with its share of exact exchange set to 1 over PBEsol's mean optical permittivity there.", "definitions": "Permittivities are relative and at fixed strain, for one domain with classical ions at 0 K, and have no part from moving walls, hopping defects or carriers. a, b and c are the conventional axes of the ideal anatase structure, as this cell deforms them. Where it shears them, values along a, b and c are along the three perpendicular directions that lie nearest to them. A mean is a third of the trace. A numerical range is for every force constant being 0.1 eV/Å² stiffer or softer, and a permittivity is given as over a value where a direction that carries a dipole is too flat to resolve. The permittivity between two fields is the change in electric displacement over the change in field, each applied to the relaxed cell. An axis's soft mode is the lowest transverse vibration that gives at least a tenth of the ions' permittivity along it, or else the one that gives most. Where several give about a tenth, a slight change in the forces can change which that is. A negative frequency is an imaginary one. A polar distortion is one that allows a polarisation which the ions on their ideal sites wouldn't, and may be only a dopant's off-centring. Shifts are from the nearest ideal sites, less the anions' mean shift. Their polarisation has no part from the electrons, and includes that of the atoms that move around a dopant or vacancy, which isn't ferroelectricity. Space groups hold within 0.012 Å, and coordinations are Hoppe's effective ones. A cell's framework is the bonds of the cations on Ti's sites, up to 1.3 times each one's mean length. The cell counts as its phase while it keeps most of the ideal framework's bonds, gains few others, and keeps roughly its shape, so it may be tilted, distorted, or rebuilt around a dopant.", "known_errors": ["Against measurements, where the first method is judged by marks that were set beforehand. In these checks alone, a cell with any polar distortion counts as having a 1/ε of 0, since none of the measured crystals is ferroelectric.", "1/ε of rutile, anatase, SnO₂ and GeO₂ at room temperature, in r²SCAN+rVV10, PBEsol and the LDA: 7 values are off by a mean 27%, 31% and 21%, or with signs −23%, −31% and −19% (mark 20%). That misses.", "1/ε of rutile, titanates and BaZrO₃ under 50 K, in r²SCAN+rVV10, PBEsol and the LDA: 6 values are off by a mean 32%, 49% and 31%, or with signs −27%, −49% and −2.7% (mark 20%). That misses.", "1/ε between undoped oxides or their axes, in r²SCAN+rVV10, PBEsol and the LDA: 20 changes are off by 23%, 24% and 26% of their mean size (mark 50%); the sign is right in 20, 20 and 20 of 20 (mark 80%). That passes. Scored again afterwards, with each polar cell's own permittivity: 20 changes are off by 24%, 26% and 26% of their mean size; the sign is right in 20, 19 and 20 of 20.", "1/ε with doping or alloying, in rutile, perovskites and MgO, where Al in rutile has only a sign, in r²SCAN+rVV10, PBEsol and the LDA: 7 changes are off by 132%, 122% and 136% of their mean size (mark 50%); the sign is right in 8, 5 and 7 of 10 (mark 80%). That misses. Scored again afterwards, with each polar cell's own permittivity: 7 changes are off by 62%, 72% and 63% of their mean size; the sign is right in 8, 6 and 7 of 10.", "SrTiO₃'s permittivity between ±1 MV/cm at room temperature, from a fit that is probably extrapolated, and which of two directions in rutile a field lowers more, in r²SCAN+rVV10, PBEsol and the LDA: 1 value is off by 39%, 54% and 17%, or with signs 39%, 54% and 17% (mark 30%); the sign is right in 1, 1 and 1 of 1 (mark 100%). That misses.", "Undoped oxides' soft modes at room temperature, in r²SCAN+rVV10, PBEsol and the LDA: 11 values are off by a mean 17%, 27% and 15%, or with signs −14%, −27% and −9% (mark 15%). That misses.", "Undoped oxides' lattice constants at room temperature, in r²SCAN+rVV10, PBEsol and the LDA: 12 values are off by a mean 0.2%, 0.3% and 1.2%, or with signs −0.2%, −0.3% and −1.2% (mark 0.5%). That passes.", "Undoped oxides' optical permittivity, which for the first method is PBEsol's on its structure, in r²SCAN+rVV10, PBEsol and the LDA: 7 values are off by a mean 15%, 16% and 15%, or with signs 15%, 16% and 15% (mark 10%). That misses.", "Undoped oxides' gaps, mostly optical ones, in HSE06, the dielectric-dependent hybrid, r²SCAN+rVV10, PBEsol and the LDA: 18 values are off by a mean 8%, 6%, 29%, 42% and 40%, or with signs −2.6%, 3.0%, −29%, −42% and −40% (mark 10%); 11 changes are off by 38%, 20%, 38%, 48% and 43% of their mean size (mark 50%); the sign is right in 10, 11, 10, 9 and 10 of 11 (mark 80%). That passes.", "A ferroelectric cell's permittivity is that of one frozen domain. So a dopant or strain that makes it more polar can lower it here, and yet raise it at room temperature, by bringing the Curie point nearer. No such permittivity has a check against measurements.", "A finer k-mesh moved a soft mode's force constant by up to 0.1 eV/Å² in rutile, anatase and SrTiO₃, which is about 3% of a permittivity of 100, and 30% of one of 1,000. Equivalent axes can differ by as much. Four cases were repeated whole on finer meshes, which moved their gaps by under 1%.", "In the first 63 repeats in Quantum ESPRESSO, with other potentials, PBEsol's 1/ε differed by a median 3%. Soft crystals differed more: KTaO₃'s permittivity was about 330 here and 2,500 there, and BaO's 109 and 75.", "A doped cell is one arrangement, and not an average over them. So the arrangement, and the cell's shape, can decide the sign of a change, and of a trend with the share.", "The learned potential slightly favours polar forms. Of the first 135 cells that were searched again from another seed, two ended lower, by 1 and 4 meV per formula unit. "], "doubts": ["Some of these results are doubtful; see the notes after them."], "static_permittivity_along_a_b_c": {"r²SCAN+rVV10": [15.8, 18.4, 22.3], "PBEsol": [16.4, 19.1, 23.3], "LDA": [15.6, 17.9, 21.9]}, "mean_static_permittivity": {"r²SCAN+rVV10": 18.9, "PBEsol": 19.6, "LDA": 18.4}, "principal_static_permittivities": {"r²SCAN+rVV10": [15.2, 19.1, 22.3], "PBEsol": [15.8, 19.7, 23.3], "LDA": [15.0, 18.4, 21.9]}, "optical_permittivity_along_a_b_c": {"PBEsol on the r²SCAN+rVV10 structure": [4.87, 4.85, 5.04], "PBEsol": [4.85, 4.84, 5.03], "LDA": [4.89, 4.88, 5.1]}, "along c (the most polarisable axis in PBEsol)": {"static_permittivity's_numerical_range": {"r²SCAN+rVV10": [21.6, 23.3], "PBEsol": [22.6, 24.2], "LDA": [21.2, 22.7]}, "permittivity_between_fields_of_±1_MV_per_cm": {"r²SCAN+rVV10": 22.4, "PBEsol": 23.3, "LDA": 21.8}, "polarisation_gained_in_each_field_uC_per_cm2": {"r²SCAN+rVV10": [1.89, 1.9], "PBEsol": [1.97, 1.98], "LDA": [1.84, 1.84]}, "energy_stored_in_each_field_J_per_cm3": {"r²SCAN+rVV10": [0.94, 0.95], "PBEsol": [0.98, 0.98], "LDA": [0.92, 0.91]}}, "soft_mode_along_a_b_c_per_cm": {"r²SCAN+rVV10": [427, 170, 75], "PBEsol": [414, 166, 245], "LDA": [428, 175, 340]}, "its_share_of_the_ions'_permittivity": {"r²SCAN+rVV10": [0.15, 0.12, 0.13], "PBEsol": [0.14, 0.14, 0.12], "LDA": [0.19, 0.12, 0.18]}, "the_cell's_lowest_and_highest_optical_vibration_per_cm": {"PBEsol": [76, 947]}, "gap_eV": {"r²SCAN+rVV10": 3.75, "PBEsol": 3.31, "LDA": 3.31, "HSE06": 5.03, "dielectric-dependent hybrid": 5.31}, "dielectric-dependent_hybrid's_share_of_exact_exchange": 0.203, "space_group": {"r²SCAN+rVV10": "P2_1, whose arrangement is itself polar", "PBEsol": "P2_1, whose arrangement is itself polar", "LDA": "P2_1, whose arrangement is itself polar"}, "a_b_c_A": {"r²SCAN+rVV10": [3.439, 3.818, 10.171], "PBEsol": [3.448, 3.827, 10.169], "LDA": [3.424, 3.781, 10.07]}, "angles_deg": {"r²SCAN+rVV10": [90.0, 90.0, 92.1], "PBEsol": [90.0, 90.0, 92.2], "LDA": [90.0, 90.0, 92.1]}, "volume_per_formula_unit_A3": {"r²SCAN+rVV10": 33.37, "PBEsol": 33.53, "LDA": 32.57}, "mean_polar_shift_of_Ti_along_a_b_c_A": {"r²SCAN+rVV10": [0.0, 0.0, 0.007], "PBEsol": [0.0, 0.0, 0.008], "LDA": [0.0, 0.0, 0.006]}, "polarisation_of_the_ions'_shifts_by_formal_charges_uC_per_cm2": {"r²SCAN+rVV10": 11.5, "PBEsol": 11.6, "LDA": 11.4}, "what_explains_them_in_r²SCAN+rVV10": {"by_element": {"Ti": {"mean_bond_A": 1.875, "shortest_bond_A": 1.788, "coordination": 4.6, "largest_shift_A": 0.86, "mean_PBEsol_born_charge_along_a_b_c_e": [5.0, 5.08, 5.44]}, "Mg": {"mean_bond_A": 2.073, "shortest_bond_A": 1.958, "coordination": 5.4, "largest_shift_A": 1.22, "mean_PBEsol_born_charge_along_a_b_c_e": [2.26, 2.16, 2.42]}, "O": {"largest_shift_A": 1.39, "mean_PBEsol_born_charge_along_a_b_c_e": [-2.46, -2.49, -2.68]}}, "framework's_bonds": {"ideal": 42, "lost": 2, "new": 4}, "cations_on_the_sites_beside_each_anion_vacancy": ["Ti Ti Ti", "Ti Ti Ti"], "valence_edge": {"over_the_mean_potential_at_the_oxygen_cores_eV": 121.89, "elements'_shares": {"O": 0.96}}, "conduction_edge": {"over_the_mean_potential_at_the_oxygen_cores_eV": 125.65, "elements'_shares": {"Ti": 0.94, "O": 0.06}}}, "changes": {"from": "anatase TiO₂, stress-free", "1000 over the mean static permittivity": {"r²SCAN+rVV10": 32.0, "PBEsol": 31.7, "LDA": 31.9, "methods_agree_on_the_sign": "yes"}, "the permittivity between fields of ±1 MV/cm along the most polarisable axis": {"r²SCAN+rVV10": -34.9, "PBEsol": -39.3, "LDA": -31.3, "methods_agree_on_the_sign": "yes"}, "the gap, in eV": {"r²SCAN+rVV10": 1.2, "PBEsol": 1.17, "LDA": 1.2, "HSE06": 1.34, "dielectric-dependent hybrid": 1.81, "methods_agree_on_the_sign": "yes"}}, "r²SCAN+rVV10_structure": {"cell_A": [[3.371, 3.75, 0.0], [3.506, -3.885, 0.0], [0.0, 0.0, -10.171]], "fractional_positions": {"Ti": "0.9715 0.5063 0.4969; 0.3820 0.1033 0.5207; 0.1180 0.8967 0.0207; 0.8232 0.1787 0.7426; 0.6768 0.8213 0.2426; 0.5285 0.4937 0.9969", "Mg": "0.0927 0.3907 0.2112; 0.4073 0.6093 0.7112", "O": "0.8509 0.5841 0.3298; 0.1340 0.3116 0.6529; 0.3551 0.2005 0.0606; 0.1911 0.3004 0.4036; 0.5927 0.9443 0.6641; 0.9073 0.0557 0.1641; 0.1449 0.7995 0.5606; 0.3089 0.6996 0.9036; 0.6491 0.4159 0.8298; 0.6448 0.3989 0.5745; 0.8552 0.6011 0.0745; 0.5632 0.9878 0.3850; 0.9368 0.0122 0.8850; 0.3660 0.6884 0.1529"}}, "notes_on_the_results": {"doubts": ["From some starts the learned potential relaxed the anatase cell into another structure, which it put about 8 meV per formula unit lower, so that cell is probably only metastable.", "The anatase cell is partly rebuilt, since its framework has 4 bonds that the ideal phase lacks."]}, "run_times": ["a search with the learned potential PET-MAD (22 atoms): 177 s on 16 vCPUs (Intel Xeon).", "a search with the learned potential PET-MAD (22 atoms): 343 s on 32 vCPUs (AMD EPYC).", "PBEsol relaxation in VASP, 2 runs (22 atoms): 83 to 130 s each on 16 vCPUs (AMD EPYC, Intel Xeon).", "PBEsol forces on displaced atoms in VASP, 3 runs (22 atoms): 551 to 1,110 s each on 16 vCPUs (AMD EPYC, Intel Xeon).", "r²SCAN+rVV10 relaxation in VASP (22 atoms): 504 s on 16 vCPUs (AMD EPYC).", "PBEsol permittivity and Born charges by perturbation theory in VASP, 2 runs (22 atoms): 440 to 656 s each on 16 vCPUs (AMD EPYC).", "r²SCAN+rVV10 forces on displaced atoms in VASP, 2 runs (22 atoms): 908 to 1,016 s each on 16 vCPUs (AMD EPYC, Intel Xeon).", "r²SCAN+rVV10 relaxation under constant forces in VASP, 2 runs (22 atoms): 601 to 629 s each on 16 vCPUs (AMD EPYC, Intel Xeon).", "r²SCAN+rVV10 levels on a fine mesh in VASP (22 atoms): 465 s on 16 vCPUs (AMD EPYC).", "PBEsol relaxation under constant forces in VASP, 2 runs (22 atoms): 67 to 134 s each on 16 vCPUs (AMD EPYC, Intel Xeon).", "PBEsol levels on a fine mesh in VASP, 2 runs (22 atoms): 160 to 322 s each on 16 vCPUs (AMD EPYC, Intel Xeon).", "LDA relaxation in VASP (22 atoms): 183 s on 16 vCPUs (AMD EPYC).", "LDA forces on displaced atoms in VASP, 3 runs (22 atoms): 153 to 555 s each on 16 vCPUs (AMD EPYC).", "LDA permittivity and Born charges by perturbation theory in VASP (22 atoms): 395 s on 16 vCPUs (AMD EPYC).", "LDA relaxation under constant forces in VASP, 2 runs (22 atoms): 76 to 119 s each on 16 vCPUs (AMD EPYC, Intel Xeon).", "LDA levels on a fine mesh in VASP (22 atoms): 172 s on 16 vCPUs (AMD EPYC).", "HSE06 single point in VASP (22 atoms): 752 s on 32 vCPUs (AMD EPYC).", "dielectric-dependent hybrid single point in VASP (22 atoms): 380 s on 32 vCPUs (AMD EPYC).", "a relaxation with the learned potential PET-MAD (22 atoms): 50 s on 8 vCPUs (AMD EPYC)."]}